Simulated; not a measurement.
{"formula": "Cu2ZnSiTeS3", "space_group": "Cm", "property": "surface energy and band edges", "of": {"face": "(0 0 1)", "terminations": ["half a plane of Cu, with 2 S at 1.22 Å beneath it as cut", "half a plane of Cu, with Te at 1.41 Å beneath it as cut"]}, "method": {"name": "r²SCAN on a slab", "program": "dft"}, "notes": ["The cut leaves half of one plane on each side, and a face that ends in a whole plane can have very different values.", "The cut breaks 10.3 Cu–S (2.30 Å) and 3.4 Cu–Te (2.56 Å) bonds per nm², for the two new faces together.", "The slab's two sides differ, so its energy and stress are their means, and any pair of numbers is in the order of the terminations.", "The slab is bare and stoichiometric. A learned potential (PET-OMat) chose its cut.", "The values leave out spin–orbit coupling.", "The remaining notes are on the crystal's structure and ground state.", "r²SCAN puts Cu's and Ag's filled d levels too high, so such a compound's gap is typically 0.6 to 1.1 eV too narrow, and can close."], "caution": "Some of these results are doubtful; see the notes after them.", "values": {"mean_surface_energy_J_per_m2": null, "ionisation_energy_eV": null, "electron_affinity_eV": null}, "structure": {"cell": {"a": 7.723, "b": 7.565, "c": 6.612, "beta": 124.77}, "sites": [["Cu", "4b", 0, 0.2187, 0], ["Zn", "2a", 0.4912, 0, 0.46], ["Si", "2a", 0.9632, 0, 0.4617], ["Te", "2a", 0.3554, 0, 0.7403], ["S", "2a", 0.8618, 0, 0.7052], ["S", "4b", 0.3581, 0.2681, 0.2246]], "relaxed_in": "r²SCAN", "starting_structure": "a calculated one from the Open Quantum Materials Database", "slab": {"atoms": 32, "thickness_A": 21.7, "surface_cell": {"a": 5.41, "b": 5.41, "gamma": 91.2}}}, "ground_state": {"method": "r²SCAN", "program": "dft", "energy_above_hull_meV_per_atom": 50, "magnetic_order": "none"}, "notes_on_the_results": {"notes": ["As cut, the slab has an electric field inside, from a polar cut or from charge that passes between its sides, and it wasn't relaxed. Another termination of this face needn't have one. Such a field tilts a slab's levels, and makes its energy depend on its thickness. So its figures are unreliable, and none is given as a value."], "on_the_method": {"known_error": "None applies, since it gives no value."}}, "run_times": {"this_property": ["The learned potential PET-OMat, first guess at the structure, which DFT may not use (8 atoms): 8 s on 4 vCPUs (AMD EPYC).", "The learned potential PET-OMat, screening and relaxations of candidate slabs, 4 runs (at most 128 atoms): from 43 s (1 face) to 4.5 min (13 faces) on 16 vCPUs, summing to 8.1 min.", "r²SCAN single point, 13 runs: from 11 s (48 atoms, 4 k-points, cell with vacuum) to 9.8 min (80 atoms, 54 k-points, cell with vacuum) on 16 vCPUs, summing to 31 min.", "r²SCAN single point, 7 runs: from 6 s (8 atoms, 80 k-points) to 1.8 min (48 atoms, 8 k-points, cell with vacuum) on 4 vCPUs, summing to 5.3 min.", "r²SCAN relaxation in a fixed cell, 5 runs (cell with vacuum, 6 steps): from 42 s (48 atoms, 6 k-points) to 2.2 min (80 atoms, 6 k-points) on 16 vCPUs (Intel Xeon), summing to 6.8 min.", "r²SCAN relaxation in a fixed cell (24 atoms, 9 k-points, cell with vacuum, 5 steps): 37 s on 4 vCPUs (AMD EPYC 9R45).", "r²SCAN single point with band energies, 3 runs (cell with vacuum): from 73 s (40 atoms, 12 k-points, bands at 20 k-points) to 5.4 min (80 atoms, 8 k-points, bands at 17 k-points) on 16 vCPUs (Intel Xeon), summing to 10 min.", "r²SCAN single point with band energies, 2 runs (8 atoms, bands at 1 k-point): 17 s (45 k-points) and 25 s (100 k-points) on 4 vCPUs (Intel Xeon).", "HSE06 single point with band energies (8 atoms, 100 k-points, bands at 3 k-points): 32 s on 16 vCPUs (AMD EPYC).", "HSE06 single point, 3 runs (4 k-points, cell with vacuum): from 36 s (24 atoms) to 77 s (48 atoms) on 16 vCPUs, summing to 2.8 min.", "Together these used 16 vCPU-hours.", "These runs were for 4 cuts of its faces together."]}}